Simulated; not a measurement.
{"formula": "C22H16F6O2S2", "space_group": "P-1", "property": "band gap under pressure", "method": {"name": "r²SCAN+rVV10, from cells of slightly less and more volume with the shape and atoms relaxed, at 0 K", "program": "dft", "known_error": "In our tests of r²SCAN on nine mostly stiff crystals without moments, the gap's dE/d ln V was on average 1.0 eV from the measured one and its dE/dP 7 meV per GPa, though a soft crystal's error per GPa can be many times that."}, "notes": ["Its molecules, chains or layers are only weakly bound to one another, so the modulus, and any slope per GPa, is rough.", "The remaining notes are on the crystal's structure and ground state.", "In a crystal of molecules, the gap in r²SCAN+rVV10 was typically 35 to 45% narrower than by G₀W₀ in our tests."], "caution": "Some of these results are doubtful; see the notes after them.", "structure": {"cell": {"a": 6.799, "b": 8.523, "c": 10.072, "alpha": 90.95, "beta": 109.15, "gamma": 114.6}, "sites": [["C", "2i", 0.0127, 0.4557, 0.1816], ["C", "2i", 0.1633, 0.9073, 0.6128], ["C", "2i", 0.1923, 0.7714, 0.5586], ["C", "2i", 0.3057, 0.1622, 0.939], ["C", "2i", 0.315, 0.526, 0.4083], ["C", "2i", 0.3558, 0.0563, 0.7025], ["C", "2i", 0.3656, 0.3946, 0.3682], ["C", "2i", 0.4145, 0.7808, 0.593], ["C", "2i", 0.394, 0.0672, 0.3182], ["C", "2i", 0.4216, 0.9309, 0.2637], ["C", "2i", 0.452, 0.6359, 0.5428], ["H", "2i", -0.01, 0.8969, 0.5861], ["H", "2i", 0.0743, 0.6837, 0.8154], ["H", "2i", 0.0406, 0.6567, 0.4901], ["H", "2i", 0.1178, 0.4993, 0.8688], ["H", "2i", 0.1272, 0.4775, 0.1215], ["H", "2i", 0.2193, 0.0534, 0.2924], ["H", "2i", 0.2653, 0.3151, 0.2628], ["H", "2i", 0.2711, 0.8149, 0.1956], ["O", "2i", 0.1398, 0.5572, 0.3214], ["S", "2i", 0.315, 0.2292, 0.7709], ["F", "2i", 0.1451, -0.0031, 0.9244], ["F", "2i", 0.2531, 0.2696, 1.005], ["F", "2i", 0.5091, 0.173, 0.0272]], "relaxed_in": "r²SCAN+rVV10", "starting_structure": "a measured one from the Crystallography Open Database"}, "values": {"gap_slope_with_pressure_meV_per_GPa": -20.9, "gap_slope_with_log_volume_eV": 0.24, "least_direct_gap_slope_with_log_volume_eV": 0.37, "hydrostatic_bulk_modulus_GPa": 11.6}, "ground_state": {"method": "r²SCAN+rVV10", "program": "dft", "energy_above_hull_meV_per_atom": 257, "band_gap_eV": 2.39, "magnetic_order": "none"}, "notes_on_the_results": {"notes": ["With 2% less and more volume (steps of 0.02 in ln V), and the shape and atoms relaxed, the pressure changes by +0.25 and −0.21 GPa, which is a bulk modulus of 11.6 GPa. Each 1% of volume changes a by 0.23%, b by 0.48% and c by 0.22%, and the angles too.", "The r²SCAN+rVV10 gap changes by −4 meV when squeezed and by +6 meV when stretched, so dE/d ln V is 0.24 eV and dE/dP is −20.9 meV per GPa.", "The least direct gap changes by −7 meV when squeezed and by +8 meV when stretched, so its dE/d ln V is 0.37 eV and its dE/dP is −31.7 meV per GPa.", "A slope of under 1 eV in the volume is within the method's error, so even its sign is unsure.", "The remaining notes are on the crystal's structure and ground state.", "Its volume ends 9% smaller than in the measured structure from which it began. The calculation leaves out thermal and zero-point expansion."]}, "run_times": {"this_property": ["r²SCAN+rVV10 relaxation in a fixed cell, 11 runs (48 atoms, 96 k-points): from 22 s (1 step) to 2.0 min (10 steps) on 16 vCPUs, summing to 11 min.", "r²SCAN+rVV10 single point with band energies, 3 runs (48 atoms, 18 k-points, bands at 45 k-points): 12 to 17 s each on 16 vCPUs (Intel Xeon), summing to 45 s.", "Together these used 3.2 vCPU-hours."]}}